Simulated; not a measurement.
{"formula": "NH4B5O6(OH)4·2H2O", "space_group": "Aea2", "property": "effective masses", "method": {"name": "r²SCAN+rVV10 without spin–orbit coupling or phonons, as the bare bands' conductivity masses, averaged over each edge's carriers at 300 K", "program": "The DFT code and BoltzTraP2 26.3.1"}, "notes": ["A carrier's mass is the harmonic mean over directions.", "The distance to the next band is the least at one k-point, among the states within 0.1 eV of the edge.", "A density-of-states mass gives the effective density of states at 300 K, and can lie under the conductivity mass where a band isn't parabolic.", "The remaining notes are on the crystal's structure and ground state.", "In a crystal of molecules, the gap in r²SCAN+rVV10 was typically 35 to 45% narrower than by G₀W₀ in our tests."], "caution": "Some of these results are doubtful; see the notes after them.", "structure": {"cell": {"a": 11.253, "b": 10.88, "c": 8.966}, "sites": [["N", "4a", 0, 0, -0.0058], ["H", "8b", -0.0004, 0.2378, 0.2716], ["H", "8b", 0.0134, 0.1457, 0.6676], ["H", "8b", 0.0273, 0.4298, 0.4252], ["H", "8b", 0.0694, 0.0301, 0.0585], ["H", "8b", 0.1755, 0.3223, 0.2345], ["H", "8b", 0.2463, 0.1741, 0.6601], ["B", "4a", 0, 0, 0.4158], ["B", "8b", 0.1825, 0.3992, 0.8188], ["B", "8b", 0.2025, 0.0472, 0.5117], ["O", "8b", 0.0296, 0.3211, 0.2539], ["O", "8b", 0.0623, 0.4105, 0.8204], ["O", "8b", 0.0834, 0.0674, 0.5128], ["O", "8b", 0.2204, 0.1034, 0.1067], ["O", "8b", 0.2364, 0.3181, 0.7245], ["O", "8b", 0.2461, 0.4662, 0.4131]], "relaxed_in": "r²SCAN+rVV10", "starting_structure": "a measured one from the Crystallography Open Database"}, "values": {"electron_mass_mₑ": 0.6, "electron_masses_by_direction_mₑ": {"along b": 0.57, "along c": 0.57, "along a": 0.65}, "electron_density_of_states_mass_mₑ": 0.59, "effective_density_of_conduction_states_at_300_K_per_cm3": 1.1e+19, "conduction_bottom_at": "Γ", "distance_to_the_next_conduction_band_eV": 0.85, "hole_mass_mₑ": 19, "hole_masses_by_direction_mₑ": {"along a": 14, "along c": 22, "along b": 24}, "hole_density_of_states_mass_mₑ": 12, "effective_density_of_valence_states_at_300_K_per_cm3": 1e+21, "valence_top_at": "Γ", "distance_to_the_next_valence_band_eV": 0.0}, "ground_state": {"method": "r²SCAN+rVV10", "program": "dft", "energy_above_hull_meV_per_atom": 4, "magnetic_order": "none"}, "notes_on_the_results": {"on_the_method": {"known_error": "We have no test on crystals of molecules or on bands as narrow as its holes', whose masses depend strongly on the functional, and whose real carriers often hop as small polarons."}}, "run_times": {"this_property": ["r²SCAN+rVV10 single point with band energies, 6 runs (60 atoms, 18 k-points): from 12 s (bands at 9 k-points) to 96 s (bands at 320 k-points) on 16 vCPUs, summing to 5.1 min.", "BoltzTraP2, band interpolation and Boltzmann transport (60 atoms, 8 bands, 222 irreducible k-points): 7 s on 4 vCPUs (AMD EPYC).", "Together these used 82 vCPU-minutes."]}}